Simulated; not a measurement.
{"formula": "Sr3Pt3Sn", "space_group": "Cmcm", "property": "Mössbauer parameters", "of": {"nucleus": "119Sn"}, "method": {"name": "r²SCAN", "program": "dft", "known_error": "In our tests its isomer shifts missed 27 measured ones by 0.12 mm/s on average, and its splittings were typically a quarter off, and too large for tin(II)."}, "notes": ["The parameters are for atoms at rest. Velocities are for the γ ray of 23.87 keV. The splitting has the sign of eQVzz, for the excited level's tabulated quadrupole moment Q of −132 mb (Stone, IAEA, INDC(NDS)-0833, 2021).", "The isomer shift is against CaSnO₃ or SnO₂, from the density at the nucleus by a straight line that is fitted to the measured shifts of 27 sites. How well it ranks similar crystals hasn't been tested.", "Spin–orbit coupling is left out, which can move the gradients at and beside Pt and Sn. In our tests it moved some heavy elements' by next to nothing, and Bi's in Bi₂Se₃ by over half."], "values": {"sites": {"Sn": {"isomer_shift_mm_per_s": 1.79, "quadrupole_splitting_mm_per_s": -0.2, "Vzz_1e21_V_per_m2": 2.41, "asymmetry": 0.06, "Vzz_axis": "at 79° to its shortest bond (to Pt)"}}}, "structure": {"cell": {"a": 4.482, "b": 11.138, "c": 14.557}, "sites": [["Sr", "4c", 0, -0.001, 0.25], ["Sr", "8f", 0, 0.2834, 0.1051], ["Pt", "4c", 0, 0.6923, 0.25], ["Pt", "8f", 0, 0.4233, 0.5889], ["Sn", "4a", 0, 0, 0]], "relaxed_in": "r²SCAN", "starting_structure": "a calculated one from the Alexandria database"}, "ground_state": {"method": "r²SCAN", "program": "dft", "energy_above_hull_meV_per_atom": 54, "magnetic_order": "none"}, "notes_on_the_results": {"notes": ["At Sn, a coarser mesh of k-points changes the quadrupole splitting by 0.03 mm/s.", "By Löwdin's projections, Sn's valence shell holds 1.35 s and 2.85 p electrons, of which the p orbital along the axis of Vzz holds 1.01 electrons, and the two across it 0.92 each on average. These counts move charge from anions to cations, so they compare only between sites with like neighbours, and to about 0.03 electron. In our tests an imbalance of under 0.2 electron followed the gradient poorly. In a few test crystals an s electron was worth about +3.6 mm/s of shift, and a p electron −0.4."]}, "run_times": {"this_property": ["r²SCAN single point with electric field gradients, 2 runs (14 atoms): 15 s (288 k-points) and 28 s (480 k-points) on 16 vCPUs (AMD EPYC).", "r²SCAN single point (14 atoms, 288 k-points): 23 s on 16 vCPUs (AMD EPYC).", "Together these used 18 vCPU-minutes."]}}